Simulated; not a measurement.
{"material": "amorphous Ta₀.₆Ti₀.₄O₁.₆₇N₀.₄₂ on GaN", "family": "amorphous insulators on GaN and silicon carbide", "design": {"channel": "GaN", "host": "Ta", "guest": "Ti", "share": 0.4, "nitrogen": 0.2}, "what": "one periodic stack of amorphous Ta₀.₆Ti₀.₄O₁.₆₇N₀.₄₂ and GaN(0001), with two interfaces", "formula": "Ga120Ta21Ti14H18N137O64", "method": "Quenched from the melt with the learned potential PET-MAD, and partly relaxed in r²SCAN with the channel's inner planes held. The barriers use this stack's line-up, HSE06 edges for the channel, and dielectric-dependent PBE0 edges for the vibrating glass. The channel is two mirrored halves, whose backs are capped with hydrogen and face each other across a gap.", "check_against_measurements": {"summary": "Barriers for holes were compared with 18 photoemission values from three groups, mostly of simple oxides on GaN. A change of insulator within one group's values was 0.63 eV off, against 1.03 eV for predicting no change, but among the metal oxides alone it was hardly better than predicting no change. Barriers for electrons failed the same check (1.6 eV off, no better than no change), and oxynitrides, the interface's own dipole and the other properties are unchecked.", "properties": {"barrier for holes": {"bar": "missed, with an error in a change of 0.63 eV, where 0.5 was allowed and predicting no change gives 1.03", "least_change_taken_as_resolved": "0.65 eV"}}, "failed": {"barrier for electrons": "an error in a change of 1.63 eV, against a bar of 0.50 and 1.60 for predicting no change"}}, "known_limit": "Against 12 measured cases on GaN and SiC, ten of this method's conduction edges were within about 0.8 eV, as often high as low. MgO's was about 3 eV too low, and that of an oxide of Al and Ti 1.5 eV too high. So a change in the barrier for electrons between insulators was no better than predicting none.", "caveats": ["By our own rule, a cell is partly crystallised if its cations' strongest Bragg peak is over half a perfect crystal's. Glassy ones have 0.15 to 0.4 of it, and some lie between.", "The hybrid's gaps of these glasses can miss those of real films by about 2 eV either way. Silica's is 9.9 eV against a measured 8.9 (Afanas'ev and Stesmans, 2000), and MgO's barriers on GaN are 2.3 eV for holes and 0.1 for electrons, against a measured 1.2 and 2.8 (Supardan and colleagues, 2019)."], "against_photoemission": "This very pair wasn't compared. In the check's Ta₂O₅ on GaN, the insulator's conduction edge over the channel's valence edge is 0.78 eV above one group's measured value, and the barrier for holes is 0.44 eV above one group's measured value. Nitrogen moves the valence edge, and this design may miss by another amount.", "quench_ps": 13.8, "partly_crystallised": false, "strongest_bragg_peak_of_the_cations": 0.259, "barriers_ev": {"electrons": 0.741, "holes": 0.203}, "r2scan_gap_at_one_k_point_ev": 1.637, "largest_force_left_ev_angstrom": 0.091, "structure_from_learned_potential": {"lattice_angstrom": [[9.567, 5.524, 0.0], [-9.567, 5.524, 0.0], [0.0, 0.0, 45.956]], "sites_fractional": [["Ga", 0.0033, 0.5048, 0.6106], ["Ga", 0.1743, 0.8402, 0.6102], ["Ga", 0.001, 0.0053, 0.6091], ["Ga", 0.17, 0.3366, 0.6111], ["Ga", 0.3344, 0.6661, 0.6109], ["Ga", 0.3389, 0.1689, 0.6127], ["Ga", 0.506, 0.5006, 0.6107], ["Ga", 0.6681, 0.8318, 0.6086], ["Ga", 0.5017, 0.9993, 0.6098], ["Ga", 0.6655, 0.3322, 0.6062], ["Ga", 0.8382, 0.6697, 0.6096], ["Ga", 0.8347, 0.1671, 0.6093], ["N", 0.1692, 0.6697, 0.5963], ["N", 0.3382, 0.0053, 0.5962], ["N", 0.1727, 0.1714, 0.5974], ["N", 0.337, 0.5012, 0.5975], ["N", 0.4999, 0.831, 0.5963], ["N", 0.4983, 0.3327, 0.5953], ["N", 0.6714, 0.6663, 0.5954], ["N", 0.8326, 0.0009, 0.5956], ["N", 0.6685, 0.1649, 0.5951], ["N", 0.8363, 0.5013, 0.5965], ["N", 0.0053, 0.8393, 0.5969], ["N", 0.0026, 0.3364, 0.5973], ["Ga", 0.1673, 0.6673, 0.554], ["Ga", 0.3342, 0.0014, 0.5541], ["Ga", 0.1686, 0.1679, 0.5545], ["Ga", 0.3341, 0.5003, 0.5545], ["Ga", 0.4996, 0.8328, 0.5539], ["Ga", 0.4984, 0.3329, 0.5535], ["Ga", 0.6671, 0.666, 0.5536], ["Ga", 0.833, 0.9999, 0.5534], ["Ga", 0.6666, 0.1655, 0.5532], ["Ga", 0.8344, 0.5007, 0.5537], ["Ga", 0.0011, 0.8343, 0.554], ["Ga", 0.0005, 0.334, 0.5542], ["N", 0.0, 0.5, 0.5401], ["N", 0.1667, 0.8333, 0.5401], ["N", 0.0, 0.0, 0.5401], ["N", 0.1667, 0.3333, 0.5401], ["N", 0.3333, 0.6667, 0.5401], ["N", 0.3333, 0.1667, 0.5401], ["N", 0.5, 0.5, 0.5401], ["N", 0.6667, 0.8333, 0.5401], ["N", 0.5, 0.0, 0.5401], ["N", 0.6667, 0.3333, 0.5401], ["N", 0.8333, 0.6667, 0.5401], ["N", 0.8333, 0.1667, 0.5401], ["Ga", 0.0, 0.5, 0.4975], ["Ga", 0.1667, 0.8333, 0.4975], ["Ga", 0.0, 0.0, 0.4975], ["Ga", 0.1667, 0.3333, 0.4975], ["Ga", 0.3333, 0.6667, 0.4975], ["Ga", 0.3333, 0.1667, 0.4975], ["Ga", 0.5, 0.5, 0.4975], ["Ga", 0.6667, 0.8333, 0.4975], ["Ga", 0.5, 0.0, 0.4975], ["Ga", 0.6667, 0.3333, 0.4975], ["Ga", 0.8333, 0.6667, 0.4975], ["Ga", 0.8333, 0.1667, 0.4975], ["N", 0.1667, 0.6667, 0.4836], ["N", 0.3333, 1.0, 0.4836], ["N", 0.1667, 0.1667, 0.4836], ["N", 0.3333, 0.5, 0.4836], ["N", 0.5, 0.8333, 0.4836], ["N", 0.5, 0.3333, 0.4836], ["N", 0.6667, 0.6667, 0.4836], ["N", 0.8333, 1.0, 0.4836], ["N", 0.6667, 0.1667, 0.4836], ["N", 0.8333, 0.5, 0.4836], ["N", 0.0, 0.8333, 0.4836], ["N", 1.0, 0.3333, 0.4836], ["Ga", 0.1667, 0.6667, 0.441], ["Ga", 0.3333, 1.0, 0.441], ["Ga", 0.1667, 0.1667, 0.441], ["Ga", 0.3333, 0.5, 0.441], ["Ga", 0.5, 0.8333, 0.441], ["Ga", 0.5, 0.3333, 0.441], ["Ga", 0.6667, 0.6667, 0.441], ["Ga", 0.8333, 1.0, 0.441], ["Ga", 0.6667, 0.1667, 0.441], ["Ga", 0.8333, 0.5, 0.441], ["Ga", 0.0, 0.8333, 0.441], ["Ga", 1.0, 0.3333, 0.441], ["N", 0.0, 0.5, 0.4271], ["N", 0.1667, 0.8333, 0.4271], ["N", 0.0, 0.0, 0.4271], ["N", 0.1667, 0.3333, 0.4271], ["N", 0.3333, 0.6667, 0.4271], ["N", 0.3333, 0.1667, 0.4271], ["N", 0.5, 0.5, 0.4271], ["N", 0.6667, 0.8333, 0.4271], ["N", 0.5, 0.0, 0.4271], ["N", 0.6667, 0.3333, 0.4271], ["N", 0.8333, 0.6667, 0.4271], ["N", 0.8333, 0.1667, 0.4271], ["Ga", 0.0, 0.5, 0.3845], ["Ga", 0.1667, 0.8333, 0.3845], ["Ga", 0.0, 0.0, 0.3845], ["Ga", 0.1667, 0.3333, 0.3845], ["Ga", 0.3333, 0.6667, 0.3845], ["Ga", 0.3333, 0.1667, 0.3845], ["Ga", 0.5, 0.5, 0.3845], ["Ga", 0.6667, 0.8333, 0.3845], ["Ga", 0.5, 0.0, 0.3845], ["Ga", 0.6667, 0.3333, 0.3845], ["Ga", 0.8333, 0.6667, 0.3845], ["Ga", 0.8333, 0.1667, 0.3845], ["N", 0.1667, 0.6667, 0.3705], ["N", 0.3333, 1.0, 0.3705], ["N", 0.1667, 0.1667, 0.3705], ["N", 0.3333, 0.5, 0.3705], ["N", 0.5, 0.8333, 0.3705], ["N", 0.5, 0.3333, 0.3705], ["N", 0.6667, 0.6667, 0.3705], ["N", 0.8333, 1.0, 0.3705], ["N", 0.6667, 0.1667, 0.3705], ["N", 0.8333, 0.5, 0.3705], ["N", 0.0, 0.8333, 0.3705], ["N", 1.0, 0.3333, 0.3705], ["H", 0.3333, 1.0, 0.3484], ["H", 0.1667, 0.1667, 0.3484], ["H", 0.3333, 0.5, 0.3484], ["H", 0.5, 0.8333, 0.3484], ["H", 0.6667, 0.6667, 0.3484], ["H", 0.6667, 0.1667, 0.3484], ["H", 0.8333, 0.5, 0.3484], ["H", 0.0, 0.8333, 0.3484], ["H", 1.0, 0.3333, 0.3484], ["Ga", 0.9969, 0.5025, 0.0022], ["Ga", 0.165, 0.8384, 0.9995], ["Ga", 0.997, 0.0024, 0.9984], ["Ga", 0.1654, 0.335, 0.0006], ["Ga", 0.3311, 0.6677, 0.0013], ["Ga", 0.3315, 0.1701, 0.001], ["Ga", 0.4958, 0.501, 0.0016], ["Ga", 0.6622, 0.8389, 1.0], ["Ga", 0.4964, 0.0022, 0.9995], ["Ga", 0.6636, 0.3392, 0.9993], ["Ga", 0.8334, 0.6717, 0.0005], ["Ga", 0.8336, 0.1722, 0.997], ["N", 0.1647, 0.6712, 0.0136], ["N", 0.3313, 0.0021, 0.0144], ["N", 0.1628, 0.1673, 0.0141], ["N", 0.3299, 0.5009, 0.0152], ["N", 0.4959, 0.8362, 0.0145], ["N", 0.4984, 0.3359, 0.015], ["N", 0.6648, 0.6714, 0.0128], ["N", 0.8313, 0.0049, 0.0127], ["N", 0.666, 0.1709, 0.0119], ["N", 0.8295, 0.5036, 0.0148], ["N", 0.9987, 0.8376, 0.014], ["N", 0.9982, 0.3351, 0.0136], ["Ga", 0.1668, 0.6679, 0.0565], ["Ga", 0.3333, 0.0, 0.0565], ["Ga", 0.1661, 0.1663, 0.0564], ["Ga", 0.3326, 0.4997, 0.0571], ["Ga", 0.4996, 0.834, 0.0566], ["Ga", 0.5001, 0.3333, 0.0569], ["Ga", 0.6667, 0.6676, 0.0562], ["Ga", 0.8338, 0.0013, 0.0557], ["Ga", 0.6671, 0.1674, 0.0554], ["Ga", 0.8322, 0.5002, 0.0568], ["Ga", 0.0003, 0.8343, 0.0563], ["Ga", 0.9995, 0.3327, 0.0563], ["N", 0.0, 0.5, 0.0704], ["N", 0.1667, 0.8333, 0.0704], ["N", 0.0, 0.0, 0.0704], ["N", 0.1667, 0.3333, 0.0704], ["N", 0.3333, 0.6667, 0.0704], ["N", 0.3333, 0.1667, 0.0704], ["N", 0.5, 0.5, 0.0704], ["N", 0.6667, 0.8333, 0.0704], ["N", 0.5, 0.0, 0.0704], ["N", 0.6667, 0.3333, 0.0704], ["N", 0.8333, 0.6667, 0.0704], ["N", 0.8333, 0.1667, 0.0704], ["Ga", 0.0, 0.5, 0.113], ["Ga", 0.1667, 0.8333, 0.113], ["Ga", 0.0, 0.0, 0.113], ["Ga", 0.1667, 0.3333, 0.113], ["Ga", 0.3333, 0.6667, 0.113], ["Ga", 0.3333, 0.1667, 0.113], ["Ga", 0.5, 0.5, 0.113], ["Ga", 0.6667, 0.8333, 0.113], ["Ga", 0.5, 0.0, 0.113], ["Ga", 0.6667, 0.3333, 0.113], ["Ga", 0.8333, 0.6667, 0.113], ["Ga", 0.8333, 0.1667, 0.113], ["N", 0.1667, 0.6667, 0.127], ["N", 0.3333, 1.0, 0.127], ["N", 0.1667, 0.1667, 0.127], ["N", 0.3333, 0.5, 0.127], ["N", 0.5, 0.8333, 0.127], ["N", 0.5, 0.3333, 0.127], ["N", 0.6667, 0.6667, 0.127], ["N", 0.8333, 1.0, 0.127], ["N", 0.6667, 0.1667, 0.127], ["N", 0.8333, 0.5, 0.127], ["N", 0.0, 0.8333, 0.127], ["N", 1.0, 0.3333, 0.127], ["Ga", 0.1667, 0.6667, 0.1695], ["Ga", 0.3333, 1.0, 0.1695], ["Ga", 0.1667, 0.1667, 0.1695], ["Ga", 0.3333, 0.5, 0.1695], ["Ga", 0.5, 0.8333, 0.1695], ["Ga", 0.5, 0.3333, 0.1695], ["Ga", 0.6667, 0.6667, 0.1695], ["Ga", 0.8333, 1.0, 0.1695], ["Ga", 0.6667, 0.1667, 0.1695], ["Ga", 0.8333, 0.5, 0.1695], ["Ga", 0.0, 0.8333, 0.1695], ["Ga", 1.0, 0.3333, 0.1695], ["N", 0.0, 0.5, 0.1835], ["N", 0.1667, 0.8333, 0.1835], ["N", 0.0, 0.0, 0.1835], ["N", 0.1667, 0.3333, 0.1835], ["N", 0.3333, 0.6667, 0.1835], ["N", 0.3333, 0.1667, 0.1835], ["N", 0.5, 0.5, 0.1835], ["N", 0.6667, 0.8333, 0.1835], ["N", 0.5, 0.0, 0.1835], ["N", 0.6667, 0.3333, 0.1835], ["N", 0.8333, 0.6667, 0.1835], ["N", 0.8333, 0.1667, 0.1835], ["Ga", 0.0, 0.5, 0.2261], ["Ga", 0.1667, 0.8333, 0.2261], ["Ga", 0.0, 0.0, 0.2261], ["Ga", 0.1667, 0.3333, 0.2261], ["Ga", 0.3333, 0.6667, 0.2261], ["Ga", 0.3333, 0.1667, 0.2261], ["Ga", 0.5, 0.5, 0.2261], ["Ga", 0.6667, 0.8333, 0.2261], ["Ga", 0.5, 0.0, 0.2261], ["Ga", 0.6667, 0.3333, 0.2261], ["Ga", 0.8333, 0.6667, 0.2261], ["Ga", 0.8333, 0.1667, 0.2261], ["N", 0.1667, 0.6667, 0.24], ["N", 0.3333, 1.0, 0.24], ["N", 0.1667, 0.1667, 0.24], ["N", 0.3333, 0.5, 0.24], ["N", 0.5, 0.8333, 0.24], ["N", 0.5, 0.3333, 0.24], ["N", 0.6667, 0.6667, 0.24], ["N", 0.8333, 1.0, 0.24], ["N", 0.6667, 0.1667, 0.24], ["N", 0.8333, 0.5, 0.24], ["N", 0.0, 0.8333, 0.24], ["N", 1.0, 0.3333, 0.24], ["H", 0.3333, 1.0, 0.2622], ["H", 0.1667, 0.1667, 0.2622], ["H", 0.3333, 0.5, 0.2622], ["H", 0.5, 0.8333, 0.2622], ["H", 0.6667, 0.6667, 0.2622], ["H", 0.6667, 0.1667, 0.2622], ["H", 0.8333, 0.5, 0.2622], ["H", 0.0, 0.8333, 0.2622], ["H", 1.0, 0.3333, 0.2622], ["O", 0.8241, 0.1778, 0.6505], ["N", 0.4813, 0.5231, 0.7512], ["O", 0.2665, 0.1141, 0.8337], ["O", 0.9118, 0.5602, 0.7026], ["O", 0.6381, 0.8612, 0.9609], ["N", 0.1629, 0.0149, 0.9136], ["Ti", 0.5324, 0.346, 0.6724], ["Ta", 0.8501, 0.5204, 0.9376], ["N", 0.1434, 0.9484, 0.7948], ["Ti", 0.0245, 0.1738, 0.6751], ["O", 0.7778, 0.2978, 0.8067], ["N", 0.8596, 0.7805, 0.8982], ["Ta", 0.0005, 0.85, 0.9318], ["O", 0.6622, 0.8615, 0.8995], ["N", 0.3445, 0.1725, 0.9599], ["N", 0.7206, 0.0676, 0.7599], ["O", 0.8231, 0.3661, 0.9136], ["Ta", 0.6517, 0.6809, 0.8966], ["O", 0.8185, 0.7861, 0.6962], ["Ti", 0.4305, 0.4779, 0.8336], ["O", 0.9913, 0.0531, 0.6471], ["O", 0.5895, 0.6243, 0.8599], ["O", 0.0908, 0.8718, 0.6994], ["Ta", 0.4073, 0.1772, 0.8682], ["O", 0.5497, 0.4747, 0.8078], ["Ta", 0.8319, 0.1994, 0.9165], ["O", 0.4822, 0.6516, 0.9197], ["O", 0.167, 0.8663, 0.9586], ["O", 0.0255, 0.5362, 0.6515], ["N", 0.0071, 0.671, 0.9132], ["Ta", 0.6764, 0.5936, 0.7777], ["O", 0.86, 0.6887, 0.9596], ["O", 0.629, 0.4998, 0.6999], ["O", 0.625, 0.9309, 0.8187], ["O", 0.9992, 0.181, 0.9108], ["O", 0.7182, 0.7871, 0.7842], ["O", 0.25, 0.3341, 0.8184], ["N", 0.5374, 0.4972, 0.6508], ["O", 0.1702, 0.3302, 0.9598], ["O", 0.3109, 0.9752, 0.8672], ["Ti", 0.4388, 0.7907, 0.8307], ["Ta", 0.1705, 0.1534, 0.8029], ["N", 0.3533, 0.175, 0.6548], ["O", 0.3517, 0.8452, 0.917], ["O", 0.8427, 0.6451, 0.7976], ["Ti", 0.309, 0.5074, 0.9371], ["O", 0.4558, 0.1815, 0.9097], ["Ta", 0.539, 0.8622, 0.9289], ["O", 0.8867, 0.0629, 0.7065], ["O", 0.6477, 0.0583, 0.9156], ["O", 0.2811, 0.2177, 0.7681], ["O", 0.2679, 0.4988, 0.7095], ["O", 0.6458, 0.511, 0.9151], ["Ta", 0.2755, 0.0736, 0.6892], ["Ti", 0.7604, 0.9708, 0.7932], ["O", 0.8455, 0.1957, 0.9569], ["O", 0.1838, 0.677, 0.6942], ["Ti", 0.237, 0.698, 0.8923], ["Ta", 0.524, 0.9828, 0.7364], ["O", 0.3271, 0.6426, 0.9617], ["Ta", 0.9468, 0.6881, 0.8723], ["O", 0.4101, 0.3487, 0.8624], ["O", 0.3162, 0.8383, 0.8162], ["O", 0.8751, 0.6798, 0.6497], ["N", 0.9993, 0.8285, 0.8418], ["O", 0.1517, 0.3527, 0.6524], ["O", 0.966, 0.5022, 0.9628], ["Ta", 0.1348, 0.1649, 0.9331], ["O", 0.3171, 0.6587, 0.6519], ["Ti", 0.4177, 0.6223, 0.7316], ["O", 0.8211, 0.3393, 0.7433], ["Ti", 0.7485, 0.4623, 0.724], ["O", 0.4079, 0.6248, 0.8182], ["N", 0.5079, 0.9905, 0.6514], ["O", 0.4978, 0.0989, 0.7611], ["O", 0.3827, 0.7419, 0.8683], ["N", 0.6173, 0.3749, 0.761], ["O", 0.6425, 0.3007, 0.6458], ["Ta", 0.6455, 0.6684, 0.6756], ["O", 0.3228, 0.337, 0.9184], ["O", 0.0262, 0.2428, 0.7565], ["O", 0.7843, 0.6204, 0.7428], ["O", 0.6564, 0.0577, 0.7046], ["O", 0.5291, 0.701, 0.6999], ["Ti", 0.4886, 0.3614, 0.9373], ["N", 0.2008, 0.8484, 0.6517], ["Ta", 0.3332, 0.0238, 0.9368], ["Ti", 0.3383, 0.832, 0.6697], ["O", 0.6636, 0.3828, 0.9598], ["O", 0.4694, 0.9882, 0.9592], ["O", 0.9558, 0.911, 0.7533], ["O", 0.1248, 0.7022, 0.8616], ["O", 0.9959, 0.3306, 0.6971], ["Ta", 0.6607, 0.1526, 0.669], ["O", 0.8222, 0.5066, 0.8582], ["O", 0.4659, 0.4784, 0.9617], ["O", 0.836, 0.2292, 0.8703], ["O", 0.4411, 0.7951, 0.7464], ["N", 0.1312, 0.1196, 0.6978], ["Ta", 0.9531, 0.8542, 0.8024], ["N", 0.9537, 0.039, 0.8057], ["O", 0.6707, 0.7994, 0.6476], ["N", 0.0017, 0.0038, 0.957], ["O", 0.3808, 0.9659, 0.705], ["N", 0.5739, 0.2153, 0.8507], ["Ta", 0.8833, 0.2019, 0.7346], ["Ti", 0.6815, 0.2514, 0.7724], ["Ta", 0.7637, 0.3159, 0.8479], ["O", 0.2064, 0.5342, 0.9086], ["Ta", 0.0178, 0.6946, 0.6751], ["O", 0.4046, 0.2427, 0.7099], ["Ti", 0.2055, 0.903, 0.8335], ["Ta", 0.9651, 0.9377, 0.7152], ["O", 0.6515, 0.2865, 0.6966], ["Ti", 0.4346, 0.3335, 0.7479], ["Ta", 0.1505, 0.496, 0.6794]]}, "structure_after_r2scan": {"lattice_angstrom": [[9.567, 5.524, 0.0], [-9.567, 5.524, 0.0], [0.0, 0.0, 45.956]], "sites_fractional": [["Ga", 0.0033, 0.5006, 0.6108], ["Ga", 0.1747, 0.8366, 0.6113], ["Ga", 0.0004, 0.0007, 0.6092], ["Ga", 0.1699, 0.3322, 0.6112], ["Ga", 0.3343, 0.6617, 0.611], ["Ga", 0.3386, 0.1647, 0.6126], ["Ga", 0.5065, 0.496, 0.6112], ["Ga", 0.6685, 0.8271, 0.6097], ["Ga", 0.5021, 0.9948, 0.6102], ["Ga", 0.6656, 0.3279, 0.6069], ["Ga", 0.8389, 0.6658, 0.61], ["Ga", 0.8349, 0.1635, 0.6094], ["N", 0.1694, 0.6665, 0.5967], ["N", 0.3383, 0.0007, 0.5965], ["N", 0.172, 0.1674, 0.5975], ["N", 0.3373, 0.497, 0.5976], ["N", 0.5008, 0.8267, 0.5966], ["N", 0.499, 0.3286, 0.5954], ["N", 0.6721, 0.6626, 0.5957], ["N", 0.8319, 0.9967, 0.5958], ["N", 0.6686, 0.1612, 0.5953], ["N", 0.8361, 0.4971, 0.5967], ["N", 0.006, 0.8355, 0.5971], ["N", 0.003, 0.333, 0.5974], ["Ga", 0.1674, 0.6672, 0.5543], ["Ga", 0.334, 0.0007, 0.5543], ["Ga", 0.1684, 0.1675, 0.5545], ["Ga", 0.3342, 0.4999, 0.5546], ["Ga", 0.4999, 0.8324, 0.5542], ["Ga", 0.4987, 0.3326, 0.5537], ["Ga", 0.6672, 0.6658, 0.5538], ["Ga", 0.8326, 0.9993, 0.5536], ["Ga", 0.6665, 0.1652, 0.5534], ["Ga", 0.8342, 0.5001, 0.5539], ["Ga", 0.0012, 0.8338, 0.5543], ["Ga", 0.0006, 0.3337, 0.5543], ["N", 0.0, 0.5, 0.5401], ["N", 0.1667, 0.8333, 0.5401], ["N", 0.0, 0.0, 0.5401], ["N", 0.1667, 0.3333, 0.5401], ["N", 0.3333, 0.6667, 0.5401], ["N", 0.3333, 0.1667, 0.5401], ["N", 0.5, 0.5, 0.5401], ["N", 0.6667, 0.8333, 0.5401], ["N", 0.5, 0.0, 0.5401], ["N", 0.6667, 0.3333, 0.5401], ["N", 0.8333, 0.6667, 0.5401], ["N", 0.8333, 0.1667, 0.5401], ["Ga", 0.0, 0.5, 0.4975], ["Ga", 0.1667, 0.8333, 0.4975], ["Ga", 0.0, 0.0, 0.4975], ["Ga", 0.1667, 0.3333, 0.4975], ["Ga", 0.3333, 0.6667, 0.4975], ["Ga", 0.3333, 0.1667, 0.4975], ["Ga", 0.5, 0.5, 0.4975], ["Ga", 0.6667, 0.8333, 0.4975], ["Ga", 0.5, 0.0, 0.4975], ["Ga", 0.6667, 0.3333, 0.4975], ["Ga", 0.8333, 0.6667, 0.4975], ["Ga", 0.8333, 0.1667, 0.4975], ["N", 0.1667, 0.6667, 0.4836], ["N", 0.3333, 1.0, 0.4836], ["N", 0.1667, 0.1667, 0.4836], ["N", 0.3333, 0.5, 0.4836], ["N", 0.5, 0.8333, 0.4836], ["N", 0.5, 0.3333, 0.4836], ["N", 0.6667, 0.6667, 0.4836], ["N", 0.8333, 1.0, 0.4836], ["N", 0.6667, 0.1667, 0.4836], ["N", 0.8333, 0.5, 0.4836], ["N", 0.0, 0.8333, 0.4836], ["N", 1.0, 0.3333, 0.4836], ["Ga", 0.1667, 0.6667, 0.441], ["Ga", 0.3333, 1.0, 0.441], ["Ga", 0.1667, 0.1667, 0.441], ["Ga", 0.3333, 0.5, 0.441], ["Ga", 0.5, 0.8333, 0.441], ["Ga", 0.5, 0.3333, 0.441], ["Ga", 0.6667, 0.6667, 0.441], ["Ga", 0.8333, 1.0, 0.441], ["Ga", 0.6667, 0.1667, 0.441], ["Ga", 0.8333, 0.5, 0.441], ["Ga", 0.0, 0.8333, 0.441], ["Ga", 1.0, 0.3333, 0.441], ["N", 0.0, 0.5, 0.4271], ["N", 0.1667, 0.8333, 0.4271], ["N", 0.0, 0.0, 0.4271], ["N", 0.1667, 0.3333, 0.4271], ["N", 0.3333, 0.6667, 0.4271], ["N", 0.3333, 0.1667, 0.4271], ["N", 0.5, 0.5, 0.4271], ["N", 0.6667, 0.8333, 0.4271], ["N", 0.5, 0.0, 0.4271], ["N", 0.6667, 0.3333, 0.4271], ["N", 0.8333, 0.6667, 0.4271], ["N", 0.8333, 0.1667, 0.4271], ["Ga", 0.0, 0.5, 0.3845], ["Ga", 0.1667, 0.8333, 0.3845], ["Ga", 0.0, 0.0, 0.3845], ["Ga", 0.1667, 0.3333, 0.3845], ["Ga", 0.3333, 0.6667, 0.3845], ["Ga", 0.3333, 0.1667, 0.3845], ["Ga", 0.5, 0.5, 0.3845], ["Ga", 0.6667, 0.8333, 0.3845], ["Ga", 0.5, 0.0, 0.3845], ["Ga", 0.6667, 0.3333, 0.3845], ["Ga", 0.8333, 0.6667, 0.3845], ["Ga", 0.8333, 0.1667, 0.3845], ["N", 0.1667, 0.6667, 0.3705], ["N", 0.3333, 1.0, 0.3705], ["N", 0.1667, 0.1667, 0.3705], ["N", 0.3333, 0.5, 0.3705], ["N", 0.5, 0.8333, 0.3705], ["N", 0.5, 0.3333, 0.3705], ["N", 0.6667, 0.6667, 0.3705], ["N", 0.8333, 1.0, 0.3705], ["N", 0.6667, 0.1667, 0.3705], ["N", 0.8333, 0.5, 0.3705], ["N", 0.0, 0.8333, 0.3705], ["N", 1.0, 0.3333, 0.3705], ["H", 0.3333, 1.0, 0.3484], ["H", 0.1667, 0.1667, 0.3484], ["H", 0.3333, 0.5, 0.3484], ["H", 0.5, 0.8333, 0.3484], ["H", 0.6667, 0.6667, 0.3484], ["H", 0.6667, 0.1667, 0.3484], ["H", 0.8333, 0.5, 0.3484], ["H", 0.0, 0.8333, 0.3484], ["H", 1.0, 0.3333, 0.3484], ["Ga", 0.9961, 0.5002, 0.0024], ["Ga", 0.1642, 0.8365, 0.9994], ["Ga", 0.9958, 0.9997, 0.9984], ["Ga", 0.1642, 0.3327, 0.0006], ["Ga", 0.3322, 0.6666, 0.0006], ["Ga", 0.3304, 0.1677, 0.001], ["Ga", 0.4949, 0.4987, 0.0015], ["Ga", 0.6618, 0.837, 0.0003], ["Ga", 0.4954, 0.0002, 0.0005], ["Ga", 0.6628, 0.3373, 0.9998], ["Ga", 0.8328, 0.6694, 0.0002], ["Ga", 0.8321, 0.1694, 0.9976], ["N", 0.1651, 0.6694, 0.0132], ["N", 0.3295, 0.9999, 0.0147], ["N", 0.162, 0.1654, 0.0141], ["N", 0.3292, 0.4995, 0.015], ["N", 0.4956, 0.8345, 0.0147], ["N", 0.4972, 0.3338, 0.0151], ["N", 0.6643, 0.6692, 0.0128], ["N", 0.8307, 0.0028, 0.013], ["N", 0.6652, 0.1693, 0.0124], ["N", 0.8291, 0.5021, 0.0149], ["N", 0.9981, 0.8351, 0.014], ["N", 0.9974, 0.3331, 0.0138], ["Ga", 0.167, 0.6679, 0.0562], ["Ga", 0.3328, 0.9998, 0.0566], ["Ga", 0.1659, 0.1662, 0.0563], ["Ga", 0.3325, 0.4996, 0.0569], ["Ga", 0.4994, 0.8336, 0.0567], ["Ga", 0.4998, 0.3331, 0.0568], ["Ga", 0.6667, 0.6672, 0.0561], ["Ga", 0.8337, 0.001, 0.0557], ["Ga", 0.667, 0.1672, 0.0556], ["Ga", 0.8321, 0.5003, 0.0568], ["Ga", 0.0002, 0.8341, 0.0562], ["Ga", 0.9995, 0.3325, 0.0563], ["N", 0.0, 0.5, 0.0704], ["N", 0.1667, 0.8333, 0.0704], ["N", 0.0, 0.0, 0.0704], ["N", 0.1667, 0.3333, 0.0704], ["N", 0.3333, 0.6667, 0.0704], ["N", 0.3333, 0.1667, 0.0704], ["N", 0.5, 0.5, 0.0704], ["N", 0.6667, 0.8333, 0.0704], ["N", 0.5, 0.0, 0.0704], ["N", 0.6667, 0.3333, 0.0704], ["N", 0.8333, 0.6667, 0.0704], ["N", 0.8333, 0.1667, 0.0704], ["Ga", 0.0, 0.5, 0.113], ["Ga", 0.1667, 0.8333, 0.113], ["Ga", 0.0, 0.0, 0.113], ["Ga", 0.1667, 0.3333, 0.113], ["Ga", 0.3333, 0.6667, 0.113], ["Ga", 0.3333, 0.1667, 0.113], ["Ga", 0.5, 0.5, 0.113], ["Ga", 0.6667, 0.8333, 0.113], ["Ga", 0.5, 0.0, 0.113], ["Ga", 0.6667, 0.3333, 0.113], ["Ga", 0.8333, 0.6667, 0.113], ["Ga", 0.8333, 0.1667, 0.113], ["N", 0.1667, 0.6667, 0.127], ["N", 0.3333, 1.0, 0.127], ["N", 0.1667, 0.1667, 0.127], ["N", 0.3333, 0.5, 0.127], ["N", 0.5, 0.8333, 0.127], ["N", 0.5, 0.3333, 0.127], ["N", 0.6667, 0.6667, 0.127], ["N", 0.8333, 1.0, 0.127], ["N", 0.6667, 0.1667, 0.127], ["N", 0.8333, 0.5, 0.127], ["N", 0.0, 0.8333, 0.127], ["N", 1.0, 0.3333, 0.127], ["Ga", 0.1667, 0.6667, 0.1695], ["Ga", 0.3333, 1.0, 0.1695], ["Ga", 0.1667, 0.1667, 0.1695], ["Ga", 0.3333, 0.5, 0.1695], ["Ga", 0.5, 0.8333, 0.1695], ["Ga", 0.5, 0.3333, 0.1695], ["Ga", 0.6667, 0.6667, 0.1695], ["Ga", 0.8333, 1.0, 0.1695], ["Ga", 0.6667, 0.1667, 0.1695], ["Ga", 0.8333, 0.5, 0.1695], ["Ga", 0.0, 0.8333, 0.1695], ["Ga", 1.0, 0.3333, 0.1695], ["N", 0.0, 0.5, 0.1835], ["N", 0.1667, 0.8333, 0.1835], ["N", 0.0, 0.0, 0.1835], ["N", 0.1667, 0.3333, 0.1835], ["N", 0.3333, 0.6667, 0.1835], ["N", 0.3333, 0.1667, 0.1835], ["N", 0.5, 0.5, 0.1835], ["N", 0.6667, 0.8333, 0.1835], ["N", 0.5, 0.0, 0.1835], ["N", 0.6667, 0.3333, 0.1835], ["N", 0.8333, 0.6667, 0.1835], ["N", 0.8333, 0.1667, 0.1835], ["Ga", 0.0, 0.5, 0.2261], ["Ga", 0.1667, 0.8333, 0.2261], ["Ga", 0.0, 0.0, 0.2261], ["Ga", 0.1667, 0.3333, 0.2261], ["Ga", 0.3333, 0.6667, 0.2261], ["Ga", 0.3333, 0.1667, 0.2261], ["Ga", 0.5, 0.5, 0.2261], ["Ga", 0.6667, 0.8333, 0.2261], ["Ga", 0.5, 0.0, 0.2261], ["Ga", 0.6667, 0.3333, 0.2261], ["Ga", 0.8333, 0.6667, 0.2261], ["Ga", 0.8333, 0.1667, 0.2261], ["N", 0.1667, 0.6667, 0.24], ["N", 0.3333, 1.0, 0.24], ["N", 0.1667, 0.1667, 0.24], ["N", 0.3333, 0.5, 0.24], ["N", 0.5, 0.8333, 0.24], ["N", 0.5, 0.3333, 0.24], ["N", 0.6667, 0.6667, 0.24], ["N", 0.8333, 1.0, 0.24], ["N", 0.6667, 0.1667, 0.24], ["N", 0.8333, 0.5, 0.24], ["N", 0.0, 0.8333, 0.24], ["N", 1.0, 0.3333, 0.24], ["H", 0.3333, 1.0, 0.2622], ["H", 0.1667, 0.1667, 0.2622], ["H", 0.3333, 0.5, 0.2622], ["H", 0.5, 0.8333, 0.2622], ["H", 0.6667, 0.6667, 0.2622], ["H", 0.6667, 0.1667, 0.2622], ["H", 0.8333, 0.5, 0.2622], ["H", 0.0, 0.8333, 0.2622], ["H", 1.0, 0.3333, 0.2622], ["O", 0.8238, 0.1689, 0.6504], ["N", 0.4776, 0.5049, 0.7515], ["O", 0.255, 0.0977, 0.8348], ["O", 0.9101, 0.5441, 0.7029], ["O", 0.6359, 0.8515, 0.9611], ["N", 0.1591, 0.0094, 0.9134], ["Ti", 0.5291, 0.3314, 0.6725], ["Ta", 0.8488, 0.5113, 0.9376], ["N", 0.1378, 0.9288, 0.7958], ["Ti", 0.0257, 0.1595, 0.6755], ["O", 0.7669, 0.2698, 0.8066], ["N", 0.8573, 0.7653, 0.8979], ["Ta", 0.9993, 0.8435, 0.9315], ["O", 0.663, 0.8487, 0.9001], ["N", 0.3385, 0.1648, 0.96], ["N", 0.7159, 0.045, 0.7596], ["O", 0.8173, 0.3514, 0.9152], ["Ta", 0.6493, 0.6682, 0.8954], ["O", 0.8186, 0.7646, 0.6972], ["Ti", 0.4197, 0.4586, 0.8333], ["O", 0.9885, 0.0386, 0.6476], ["O", 0.5875, 0.611, 0.8589], ["O", 0.0908, 0.8553, 0.7008], ["Ta", 0.3983, 0.1647, 0.8687], ["O", 0.5417, 0.4541, 0.8082], ["Ta", 0.8241, 0.1837, 0.917], ["O", 0.4803, 0.6363, 0.9187], ["O", 0.1656, 0.8609, 0.9584], ["O", 0.0256, 0.5262, 0.6516], ["N", 0.0064, 0.6608, 0.9136], ["Ta", 0.6707, 0.5699, 0.7784], ["O", 0.8578, 0.68, 0.9595], ["O", 0.6227, 0.4827, 0.7005], ["O", 0.6232, 0.9123, 0.8197], ["O", 0.9958, 0.1727, 0.9116], ["O", 0.716, 0.7671, 0.7851], ["O", 0.2419, 0.3165, 0.8175], ["N", 0.5388, 0.4863, 0.6511], ["O", 0.1693, 0.3272, 0.9602], ["O", 0.3053, 0.9632, 0.8687], ["Ti", 0.4357, 0.7757, 0.8317], ["Ta", 0.1642, 0.1348, 0.8029], ["N", 0.3518, 0.165, 0.6545], ["O", 0.3502, 0.8364, 0.918], ["O", 0.8356, 0.6221, 0.7985], ["Ti", 0.3075, 0.499, 0.9372], ["O", 0.4517, 0.1755, 0.9101], ["Ta", 0.5342, 0.8436, 0.9289], ["O", 0.8872, 0.0468, 0.7064], ["O", 0.6386, 0.0412, 0.917], ["O", 0.279, 0.1973, 0.7684], ["O", 0.266, 0.4833, 0.7093], ["O", 0.6414, 0.4988, 0.9149], ["Ta", 0.2726, 0.055, 0.6881], ["Ti", 0.7546, 0.9491, 0.7935], ["O", 0.8401, 0.1826, 0.9575], ["O", 0.1812, 0.6626, 0.6941], ["Ti", 0.2354, 0.6923, 0.8929], ["Ta", 0.5224, 0.9621, 0.7366], ["O", 0.3398, 0.646, 0.9611], ["Ta", 0.9414, 0.6705, 0.8724], ["O", 0.3978, 0.3355, 0.8631], ["O", 0.3145, 0.8248, 0.8178], ["O", 0.8784, 0.6711, 0.6498], ["N", 0.992, 0.8108, 0.8422], ["O", 0.152, 0.341, 0.6526], ["O", 0.963, 0.4936, 0.9632], ["Ta", 0.1351, 0.1589, 0.9328], ["O", 0.319, 0.6514, 0.6519], ["Ti", 0.4151, 0.6045, 0.732], ["O", 0.8152, 0.3196, 0.7439], ["Ti", 0.745, 0.4441, 0.7238], ["O", 0.3973, 0.6068, 0.8194], ["N", 0.5076, 0.9804, 0.6516], ["O", 0.4919, 0.0732, 0.7616], ["O", 0.3852, 0.7346, 0.8697], ["N", 0.6078, 0.3534, 0.7614], ["O", 0.6418, 0.2896, 0.6462], ["Ta", 0.6455, 0.6558, 0.6762], ["O", 0.3197, 0.3319, 0.9191], ["O", 0.0167, 0.2202, 0.7576], ["O", 0.7806, 0.5987, 0.7437], ["O", 0.6601, 0.0505, 0.7052], ["O", 0.5294, 0.6878, 0.7004], ["Ti", 0.4894, 0.3554, 0.9372], ["N", 0.202, 0.844, 0.653], ["Ta", 0.3348, 0.0176, 0.9375], ["Ti", 0.3387, 0.82, 0.67], ["O", 0.6595, 0.3765, 0.9603], ["O", 0.4636, 0.9852, 0.9607], ["O", 0.9531, 0.8962, 0.7537], ["O", 0.1229, 0.694, 0.8618], ["O", 0.9948, 0.3163, 0.6975], ["Ta", 0.6611, 0.1411, 0.6693], ["O", 0.8212, 0.4863, 0.8588], ["O", 0.4642, 0.4706, 0.9621], ["O", 0.8234, 0.2089, 0.8713], ["O", 0.4416, 0.7759, 0.7477], ["N", 0.131, 0.1026, 0.6979], ["Ta", 0.9467, 0.8331, 0.8025], ["N", 0.9478, 0.0172, 0.8062], ["O", 0.6732, 0.7891, 0.6484], ["N", 0.0014, 0.9951, 0.9572], ["O", 0.381, 0.9463, 0.7051], ["N", 0.5662, 0.2044, 0.8516], ["Ta", 0.8776, 0.1827, 0.7346], ["Ti", 0.6735, 0.2296, 0.7724], ["Ta", 0.7561, 0.2959, 0.8477], ["O", 0.2031, 0.5291, 0.9097], ["Ta", 0.016, 0.6814, 0.676], ["O", 0.4017, 0.2196, 0.71], ["Ti", 0.1994, 0.8862, 0.8346], ["Ta", 0.9633, 0.9211, 0.7156], ["O", 0.6479, 0.273, 0.697], ["Ti", 0.429, 0.3134, 0.7473], ["Ta", 0.1475, 0.4805, 0.6797]]}, "definitions": "The barrier for holes is the channel's valence edge less the insulator's, and that for electrons is the insulator's conduction edge less the channel's. By our own rule, the glass's valence edge passes over one filled level for every 20 anions, which in oxides usually puts it 0.2 to 0.7 eV under the highest, and with nitrogen can put it further. Its conduction edge passes over up to as many empty levels that are spread over fewer than ten atoms.", "run_times": ["r²SCAN and HSE06 on the channel's crystal (4 atoms): 11 s on 16 vCPUs (Intel Xeon).", "melt, quench and vibrations of the glass with PET-MAD, 6 runs (102 atoms): 1,870 to 2,064 s each on 4 vCPUs (AMD EPYC).", "r²SCAN relaxation of the glass in the DFT code, 6 runs (102 atoms): 342 to 1,065 s each on 16 vCPUs (Intel Xeon).", "levels of the glass in the DFT code, once with HSE06 and twice with dielectric-dependent PBE0, 6 runs (102 atoms): 423 to 748 s each on 16 vCPUs (Intel Xeon).", "melt and quench of the insulator on the channel with PET-MAD, 10 runs (284 atoms): 1,243 to 2,596 s each on 16 vCPUs (AMD EPYC).", "r²SCAN relaxation of the stack in the DFT code, 10 runs (374 atoms): 586 to 868 s each on 16 vCPUs (Intel Xeon)."]}